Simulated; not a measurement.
{"formula": "LaNiCu2", "space_group": "R3m", "property": "relaxed structure and formation energy", "method": {"name": "r²SCAN", "program": "dft", "known_error": "On alloys and other crystals with few anions or none in our tests, it missed measured formation enthalpies by 0.05 eV per atom and volumes by 1.5% on average. Its competing phases and elements may have used any of our builds. Put on one zero, their energies agreed within 0.13 meV per atom in nine of ten, but about one magnetic run in fifty ended in another state."}, "notes": ["A learned potential took the relaxation's first steps, and DFT finished it. No distortion of lower symmetry was looked for, except any that an order of spins or orbitals brings, so the crystal may be unstable against one.", "The hull is built from a list of measured and predicted phases of these elements, in the same method. Most of those were relaxed by a learned potential and then loosely by DFT, which in a few left the potential's cell as it was.", "In our tests the cohesive energies of 22 transition metals missed by 0.4 eV per atom on average, and a compound carries its elements' errors in proportion.", "The states at the Fermi level are averaged over about 0.1 eV.", "A label such as Cu1 counts that element's sites, in the structure's order.", "The formation energy is relative to double hcp La, ferromagnetic fcc Ni and fcc Cu."], "values": {"formation_energy_eV_per_atom": -0.185, "energy_above_hull_meV_per_atom": 25, "cohesive_energy_eV_per_atom": 4.28, "band_gap_eV": 0.0, "states_at_fermi_level_per_eV_per_atom": 0.5, "unenhanced_sommerfeld_coefficient_mJ_per_K2_per_mol_of_atoms": 1.19, "density_g_per_cm3": 7.52, "volume_Å3_per_atom": 17.93, "magnetic_order": "none", "dimensions_of_bonding": 3, "is_polar": true, "nearest_neighbours_Å": {"Ni–Cu": 2.42, "Cu–Cu": 2.45, "La–Cu": 2.84}, "neighbours": {"La": "10 Cu at 2.84 to 3.46 Å and 4 Ni (1 at 2.85 and 3 at 3.10 Å)", "Ni": "6 Cu (3 at 2.42 and 3 at 2.55 Å) and 4 La (1 at 2.85 and 3 at 3.10 Å)", "Cu1": "3 Ni at 2.42 Å, 3 Cu at 2.45 Å and 6 La (3 at 3.33 and 3 at 3.46 Å) [distorted icosahedron]", "Cu2": "3 Cu at 2.45 Å, 3 Ni at 2.55 Å and 4 La (1 at 2.84 and 3 at 3.10 Å)"}, "lowest_mixture_of_other_formulas": [{"formula": "LaNi2Cu3", "space_group": "P6/mmm", "share_of_atoms": 0.477, "formation_energy_eV_per_atom": -0.204, "structure_is_from": "the Materials Project"}, {"formula": "LaCu2", "space_group": "P6/mmm", "share_of_atoms": 0.392, "formation_energy_eV_per_atom": -0.195, "structure_is_from": "the Materials Project"}, {"formula": "La7Ni16", "space_group": "I-42m", "share_of_atoms": 0.131, "formation_energy_eV_per_atom": -0.278, "structure_is_from": "the Materials Project"}], "energy_above_that_mixture_meV_per_atom": 25}, "structure": {"cell": {"a": 4.15, "c": 14.43}, "sites": [["La", "3a", 0, 0, 0], ["Ni", "3a", 0, 0, 0.1973], ["Cu", "3a", 0, 0, 0.5062], ["Cu", "3a", 0, 0, 0.8034]], "relaxed_in": "r²SCAN", "before_relaxation": {"source": "a calculated one from the Alexandria database", "space_group": "R3m", "cell": {"a": 4.191, "c": 14.427}, "sites": [["La", "3a", 0, 0, 0], ["Ni", "3a", 0, 0, 0.2], ["Cu", "3a", 0, 0, 0.5063], ["Cu", "3a", 0, 0, 0.8012]]}}, "notes_on_the_results": {"notes": ["Another structure of this formula, one from Alexandria in space group P-1, lies 4 meV per atom below the crystal, which counts as a tie, and its volume is about 5% smaller.", "No lower state came from starting with parallel or opposed spins."]}, "run_times": {"relaxation_and_ground_state": ["The learned potential PET-OMat, first guess at the structure, which DFT may not use (4 atoms): 11 s on 4 vCPUs (AMD EPYC).", "r²SCAN single point, 8 runs: from 6 s (4 atoms, 196 k-points, spin-polarised) to 25 s (8 atoms, 392 k-points, spin-polarised, light settings) on 4 vCPUs (AMD EPYC), summing to 84 s.", "r²SCAN single point, 2 runs (8 atoms, spin-polarised, light settings): 15 s (350 k-points) and 19 s (392 k-points) on 16 vCPUs (AMD EPYC).", "r²SCAN relaxation (4 atoms, 675 k-points, 4 steps): 12 s on 4 vCPUs (AMD EPYC).", "r²SCAN relaxation (4 atoms, 3,584 k-points, 6 steps): 23 s on 16 vCPUs (AMD EPYC).", "r²SCAN single point with band energies (4 atoms, 675 k-points, bands at 317 k-points): 15 s on 4 vCPUs (AMD EPYC).", "Together these used 23 vCPU-minutes."]}}